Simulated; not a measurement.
{"formula": "C2H10Cl4CuN2", "space_group": "P2_1/c", "property": "Bader charges", "method": {"name": "r²SCAN+rVV10, with Bader's analysis of the density", "program": "our DFT code", "known_error": "In our tests on over 100 crystals, our DFT code's and VASP's mean charges of an element differed by 0.01 e in the median, and by about 0.3 e at most, in perchlorates, where our DFT code's match a calculation with all the electrons."}, "notes": ["Sites are numbered by element in the order of the structure's list, and are given only where an element's atoms differ by 0.05 e or more.", "A Bader charge is not an oxidation state: in a salt it's usually smaller, and in an alloy it also counts how the atoms share the space.", "Our own script averages the atoms' charges, and gives any maximum of the density on a bond between two like atoms of a non-metal or metalloid to those atoms.", "The remaining notes are on the crystal's structure and ground state.", "r²SCAN binds monovalent Cu in halides too weakly against divalent Cu and the metal, by 0.3 to 0.5 eV for each Cu atom in our tests against measurement. So it makes the real CuCl, CuBr and CuI unstable, and halides with less Cu too stable.", "Without a U, the gap in r²SCAN+rVV10 of a compound with moments on an open d shell can be several times too narrow.", "r²SCAN+rVV10 can choose the wrong magnetic order, or give one to a crystal that really has none."], "structure": {"cell": {"a": 8.064, "b": 7.324, "c": 7.003, "beta": 88.11}, "sites": [["N", "4e", 0.2677, 0.023, 0.5004], ["H", "4e", 0.1779, 0.5467, 0.9269], ["H", "4e", 0.2398, 0.0127, 0.6446], ["H", "4e", 0.2611, 0.1602, 0.4658], ["H", "4e", 0.4324, 0.6973, 0.9994], ["H", "4e", 0.4501, 0.5522, 0.7968], ["Cu", "2a", 0, 0, 0], ["C", "4e", 0.4335, 0.5553, 0.952], ["Cl", "4e", 0.0345, 0.7132, 0.7358], ["Cl", "4e", 0.2836, 0.0395, 0.9725]], "relaxed_in": "r²SCAN+rVV10", "starting_structure": "a calculated one from the Materials Project"}, "values": {"mean_charges_e": {"N": -1.14, "H": 0.33, "Cu": 1.0, "C": 0.29, "Cl": -0.65}, "charges_of_unlike_sites_e": {"H1": 0.49, "H2": 0.48, "H3": 0.49, "H4": 0.09, "H5": 0.09}, "mean_basin_volumes_Å3": {"N": 12.4, "H": 4.0, "Cu": 10.8, "C": 8.4, "Cl": 28.4}}, "ground_state": {"method": "r²SCAN+rVV10", "program": "our DFT code", "energy_above_hull_meV_per_atom": 54, "magnetic_order": "antiferromagnetic"}, "run_times": {"this_property": ["Our DFT code, r²SCAN+rVV10 single point with Bader charges (76 atoms, 48 k-points, spin-polarised): 1.7 min on 16 vCPUs (AMD EPYC)."]}}